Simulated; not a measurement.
{"material": "amorphous SiO₂/largely crystalline HfO₂ with an oxide layer of 50% Be and 50% P, at 3.6×10¹⁴ cations/cm²", "family": "thinner and thicker dipole layers between amorphous silica and largely crystalline hafnia", "design": {"dopant": "P", "codopant": "Be", "share": 50, "cations": 4}, "added_cations_1e14_per_cm2": {"Be": 1.81, "P": 1.81}, "method": "Learned potentials made this structure. NEP89 quenched the two films, and PET-MAD relaxed them, and then, with every mass set to 25 u, melted the middle of the stack at 5000 K, held it at 3200 K for 4.5 ps, cooled it to 1400 K in 9 ps and then to 100 K, and relaxed it. r²SCAN at 500 eV (PAW, Γ point, dipole correction) then relaxed it for up to 12 steps, towards 0.12 eV/Å. Atoms tagged 0 stayed where the potentials put them, and those tagged 2 moved as one body. The undoped stacks' and crystalline oxides' values were calculated beforehand in the DFT code, with the same PAW files. A threshold shift is the vacuum step of a blank, which is the same stack with a layer of HfO₂, less this stack's. In trials with P alone, at eight cations a cell, no chain of bonds joined the silica to the hafnia in 3 of 16 cells. The shift of such a cell is that of two separate faces with the oxide between them, and not of a bonded gate stack. The blank's layer has as many cations as this one. What HSE06 adds to the blank is taken from a blank with eight. No cell was tested for whether bonds still join the silica to the hafnia.", "check_against_measurements": "At this dose the method failed its check. With La, Al and Y, mean shifts from the blank were 0.165 V off, where predicting no shift gives 0.166, though the three came out in the measured order. From the stack with no layer, which wasn't the check's zero, they were 0.05 V off. The measured values were interpolated or scaled from other doses, and the other elements and quantities are unchecked at this one. No measured shift was compared for Be. No measured shift was compared for P.", "limits": "There is no silicon channel, gate metal or fixed charge, and the layer was put at the interface by hand. The potentials have no explicit long-range electrostatics. PET-MAD's energies favour large dipoles more than r²SCAN's do, so it probably exaggerates differences between layers. The slab's free faces can set its gap. The melt's height is fixed by an assumed volume for each oxide, which the added thickness mostly repeats.", "note": "This is one small glass. Its step scatters from glass to glass by 0.6 to 1.2 V, depending on the layer, so only the mean of many is a prediction. A state's shares are as the DFT code divides it among the atoms, and another division would give other shares.", "zero_of_the_shifts": "The blank only adds HfO₂ to HfO₂, which should shift nothing, yet its vacuum step lies 0.21 ± 0.05 V from that of the stack with no layer, for an unknown cause. So the zero of these shifts is unsure by about that much, and those from the blank were mostly more negative than the measured ones. This layer's mean shift is negative from the blank and positive from the stack with no layer, so the calculation doesn't show which way it moves a threshold.", "threshold_shift_of_all_cells_V": {"mean": -0.17, "standard_error": 0.089, "cells": 127, "mean_from_the_stack_with_no_layer": 0.041}, "r2SCAN": {"vacuum_step_hafnia_less_silica_eV": -1.778, "slab_gap_eV": 4.038, "highest_filled_state_shares": {"Si": 0.03, "O": 0.94, "Hf": 0.0, "P": 0.01, "Be": 0.02}, "lowest_empty_state_shares": {"Si": 0.0, "O": 0.4, "Hf": 0.6, "P": 0.0, "Be": 0.0}, "threshold_shift_V": 0.247, "largest_force_left_eV_per_angstrom": 0.085, "dopants": {"Be": {"effective_coordination_number": 3.26, "oxygen_bond_angstrom": 1.559, "share_of_its_oxygens_on_Si": 0.14, "share_of_its_oxygens_on_Hf": 0.57}, "P": {"effective_coordination_number": 3.97, "oxygen_bond_angstrom": 1.537, "share_of_its_oxygens_on_Si": 0.12, "share_of_its_oxygens_on_Hf": 0.62}}, "Si_O_Si_bridges": 44, "oxygens_on_one_Si": 8, "O_O_bonds": 0}, "structure_from_the_learned_potentials": {"cell_angstrom": [10.5, 10.5, 28.0], "elements": "Si O O Si O O O O O O O O O O Si O O O O Si O Si O Si O O O Si O O Si O Si Si O O O O O Si O O Si Si Si Si Si O O O O O O Si Si O O O Si Si Si Si O O O O O O Si Si O O O O Hf O O Hf Hf O O Hf O O O O O Hf Hf O O Hf Hf O O Hf O O O O O Hf O O O Hf Hf Hf O O Hf O O O Hf O O O O O O O O Hf O Hf Hf Hf Hf O O O O O O O O Hf Hf Hf Hf O O O P Be O O P O O O O Be O", "tags": "10011111001101001000000010101101100110010001010000011001001111001111100122122122222111111222112121112121222112121222112211221121211122121222111111111111111", "positions_angstrom": [[5.438, 5.267, 10.023], [6.033, 1.217, 6.419], [3.886, 8.082, 8.735], [2.987, 3.472, 11.004], [0.973, 1.582, 12.033], [1.222, 6.749, 11.916], [10.223, 0.455, 9.887], [6.737, 4.44, 10.562], [4.447, 2.524, 8.145], [1.002, 2.716, 5.382], [9.709, 5.389, 12.292], [7.222, 1.773, 10.702], [8.086, 0.843, 8.105], [1.357, 8.024, 9.761], [3.244, 1.565, 8.675], [6.092, 9.52, 7.951], [1.608, 4.254, 11.271], [9.304, 9.105, 8.154], [6.905, 5.936, 6.147], [1.547, 9.244, 5.986], [5.449, 5.414, 8.398], [9.769, 4.477, 8.615], [0.288, 3.91, 7.514], [2.596, 6.413, 6.109], [6.617, 0.168, 12.725], [10.462, 9.365, 5.707], [7.919, 9.839, 10.32], [6.982, 0.121, 7.121], [2.721, 3.132, 16.49], [4.116, 4.444, 10.437], [2.14, 1.703, 5.997], [7.029, 2.471, 14.306], [4.808, 8.092, 11.439], [4.805, 9.402, 8.922], [7.857, 9.764, 6.053], [8.95, 3.412, 9.58], [3.219, 8.308, 11.523], [8.753, 5.523, 7.924], [1.642, 5.239, 5.511], [1.975, 2.285, 13.116], [5.622, 3.816, 6.246], [9.032, 7.354, 6.09], [8.516, 5.862, 6.36], [7.649, 0.417, 11.522], [4.952, 2.414, 6.595], [0.066, 0.369, 11.498], [9.152, 8.893, 6.518], [4.192, 6.049, 6.089], [2.104, 0.169, 5.445], [2.278, 7.878, 5.404], [9.487, 4.816, 5.499], [2.774, 2.163, 10.06], [0.828, 9.47, 11.867], [5.515, 5.344, 6.762], [2.284, 7.912, 8.486], [5.295, 9.316, 10.467], [2.138, 6.531, 7.664], [2.01, 1.713, 7.633], [8.914, 10.336, 9.12], [1.642, 8.166, 11.337], [0.463, 5.432, 11.313], [7.837, 3.272, 10.771], [3.814, 0.082, 8.513], [1.738, 9.137, 7.589], [0.026, 5.415, 9.735], [9.127, 0.478, 12.254], [5.357, 6.695, 10.806], [2.229, 1.186, 14.274], [4.46, 8.456, 14.376], [0.465, 4.179, 5.924], [3.65, 2.209, 5.647], [5.272, 8.238, 12.984], [7.283, 10.006, 22.552], [2.035, 2.995, 22.569], [4.821, 9.881, 17.393], [2.035, 10.0, 22.557], [4.478, 6.492, 22.618], [7.876, 8.276, 18.297], [5.907, 2.995, 21.077], [9.722, 2.999, 22.615], [7.282, 3.002, 22.545], [0.662, 10.0, 21.085], [9.724, 6.502, 22.609], [9.104, 8.061, 16.632], [1.052, 9.939, 18.971], [4.666, 7.18, 15.319], [6.184, 1.196, 16.725], [4.568, 3.014, 17.174], [7.384, 4.709, 18.336], [2.035, 6.502, 22.567], [4.478, 2.99, 22.613], [0.664, 3.001, 21.094], [2.06, 8.175, 18.442], [8.383, 6.362, 18.483], [10.048, 4.75, 20.8], [1.691, 10.062, 15.218], [2.071, 8.248, 20.605], [1.363, 3.553, 13.89], [6.019, 10.191, 18.974], [3.843, 1.207, 17.988], [7.319, 8.249, 20.6], [1.641, 4.884, 18.15], [10.046, 8.251, 20.794], [2.628, 6.554, 17.203], [2.074, 4.752, 20.612], [8.577, 8.25, 22.182], [3.327, 1.242, 22.19], [7.47, 1.202, 18.456], [0.365, 4.567, 16.706], [7.321, 4.758, 20.596], [0.755, 2.991, 15.653], [4.478, 9.992, 22.616], [5.718, 6.037, 18.996], [9.724, 10.0, 22.608], [8.574, 1.25, 22.179], [7.318, 1.251, 20.594], [5.117, 9.809, 15.195], [4.042, 8.246, 18.384], [10.046, 1.253, 20.795], [4.791, 1.243, 20.794], [3.366, 2.75, 12.416], [6.228, 8.198, 17.228], [4.796, 4.746, 20.803], [3.327, 8.242, 22.191], [8.33, 2.978, 18.158], [4.694, 6.562, 17.182], [8.574, 4.75, 22.182], [1.828, 1.186, 18.309], [5.909, 9.996, 21.083], [3.708, 4.544, 18.289], [8.618, 10.183, 18.312], [2.639, 9.654, 16.933], [2.071, 1.255, 20.606], [4.795, 8.244, 20.8], [8.173, 4.758, 14.274], [7.284, 6.501, 22.561], [1.101, 2.97, 18.914], [0.665, 6.501, 21.091], [5.913, 6.496, 21.088], [3.33, 4.743, 22.196], [6.743, 0.473, 14.661], [5.756, 3.249, 18.982], [8.891, 7.327, 14.202], [0.812, 1.117, 16.557], [9.142, 8.461, 15.168], [4.854, 4.709, 19.252], [9.448, 2.604, 14.614], [0.02, 9.086, 14.881], [8.282, 3.291, 13.896], [8.122, 9.638, 14.986], [5.863, 4.692, 16.814], [2.912, 8.857, 14.237], [0.879, 6.567, 19.001], [9.006, 5.885, 13.537], [8.405, 3.199, 12.332]]}, "structure_after_r2SCAN": {"cell_angstrom": [10.5, 10.5, 28.0], "elements": "Si O O Si O O O O O O O O O O Si O O O O Si O Si O Si O O O Si O O Si O Si Si O O O O O Si O O Si Si Si Si Si O O O O O O Si Si O O O Si Si Si Si O O O O O O Si Si O O O O Hf O O Hf Hf O O Hf O O O O O Hf Hf O O Hf Hf O O Hf O O O O O Hf O O O Hf Hf Hf O O Hf O O O Hf O O O O O O O O Hf O Hf Hf Hf Hf O O O O O O O O Hf Hf Hf Hf O O O P Be O O P O O O O Be O", "tags": "10011111001101001000000010101101100110010001010000011001001111001111100122122122222111111222112121112121222112121222112211221121211122121222111111111111111", "positions_angstrom": [[5.473, 5.203, 10.01], [6.033, 1.217, 6.419], [3.886, 8.082, 8.735], [2.997, 3.451, 11.022], [0.916, 1.599, 11.947], [1.048, 6.771, 11.947], [10.217, 0.416, 9.875], [6.753, 4.353, 10.554], [4.447, 2.524, 8.145], [1.002, 2.716, 5.382], [9.677, 5.199, 12.266], [7.245, 1.689, 10.69], [8.086, 0.843, 8.105], [1.357, 8.002, 9.762], [3.244, 1.565, 8.675], [6.092, 9.52, 7.951], [1.66, 4.295, 11.294], [9.304, 9.105, 8.154], [6.905, 5.936, 6.147], [1.547, 9.244, 5.986], [5.449, 5.414, 8.398], [9.769, 4.477, 8.615], [0.288, 3.91, 7.514], [2.596, 6.413, 6.109], [6.636, 0.033, 12.711], [10.462, 9.365, 5.707], [7.913, 9.774, 10.291], [6.982, 0.121, 7.121], [2.844, 2.759, 16.321], [4.154, 4.402, 10.476], [2.14, 1.703, 5.997], [7.048, 2.265, 14.357], [4.829, 7.997, 11.389], [4.805, 9.402, 8.922], [7.857, 9.764, 6.053], [8.972, 3.385, 9.586], [3.232, 8.064, 11.498], [8.753, 5.523, 7.924], [1.642, 5.239, 5.511], [1.931, 2.18, 13.076], [5.622, 3.816, 6.246], [9.032, 7.354, 6.09], [8.516, 5.862, 6.36], [7.663, 0.327, 11.509], [4.952, 2.414, 6.595], [0.077, 0.32, 11.47], [9.152, 8.893, 6.518], [4.192, 6.049, 6.089], [2.104, 0.169, 5.445], [2.278, 7.878, 5.404], [9.487, 4.816, 5.499], [2.771, 2.163, 10.058], [0.934, 9.481, 11.859], [5.515, 5.344, 6.762], [2.284, 7.912, 8.486], [5.258, 9.29, 10.481], [2.138, 6.531, 7.664], [2.01, 1.713, 7.633], [8.902, 10.322, 9.111], [1.642, 8.11, 11.338], [0.437, 5.39, 11.316], [7.86, 3.194, 10.772], [3.814, 0.082, 8.513], [1.738, 9.137, 7.589], [0.038, 5.395, 9.732], [9.141, 0.352, 12.244], [5.448, 6.645, 10.751], [2.066, 0.994, 14.187], [4.475, 8.261, 14.306], [0.465, 4.179, 5.924], [3.65, 2.209, 5.647], [5.318, 8.096, 12.935], [7.364, 9.548, 22.513], [2.116, 2.537, 22.53], [4.854, 9.518, 17.335], [2.116, 9.542, 22.518], [4.559, 6.034, 22.579], [7.901, 7.944, 18.253], [5.988, 2.537, 21.039], [9.803, 2.541, 22.576], [7.363, 2.545, 22.506], [0.743, 9.543, 21.047], [9.805, 6.044, 22.57], [9.084, 7.732, 16.558], [1.12, 9.464, 18.942], [4.61, 6.974, 15.249], [6.22, 0.86, 16.712], [4.608, 2.581, 17.11], [7.441, 4.3, 18.3], [2.116, 6.044, 22.529], [4.559, 2.532, 22.574], [0.745, 2.544, 21.056], [2.166, 7.726, 18.402], [8.355, 6.005, 18.43], [10.128, 4.292, 20.761], [1.686, 9.808, 15.16], [2.152, 7.79, 20.567], [1.346, 3.42, 13.908], [6.12, 9.73, 18.908], [3.863, 0.774, 17.94], [7.4, 7.792, 20.562], [1.766, 4.416, 18.204], [10.126, 7.793, 20.755], [2.889, 5.991, 17.326], [2.155, 4.295, 20.574], [8.658, 7.792, 22.144], [3.408, 0.785, 22.152], [7.522, 0.842, 18.422], [0.471, 4.179, 16.763], [7.402, 4.3, 20.558], [0.816, 2.669, 15.626], [4.559, 9.535, 22.577], [5.701, 5.578, 18.951], [9.805, 9.542, 22.57], [8.655, 0.792, 22.141], [7.399, 0.793, 20.555], [5.163, 9.56, 15.162], [4.127, 7.904, 18.332], [10.127, 0.796, 20.757], [4.872, 0.786, 20.755], [3.334, 2.669, 12.419], [6.297, 7.816, 17.129], [4.877, 4.288, 20.764], [3.408, 7.784, 22.152], [8.422, 2.593, 18.096], [4.888, 6.229, 17.058], [8.655, 4.292, 22.144], [1.86, 0.722, 18.302], [5.989, 9.538, 21.044], [3.703, 3.742, 18.468], [8.686, 9.835, 18.25], [2.649, 9.234, 16.846], [2.152, 0.797, 20.567], [4.875, 7.786, 20.761], [8.192, 4.554, 14.318], [7.365, 6.044, 22.523], [1.132, 2.492, 18.901], [0.746, 6.043, 21.052], [5.994, 6.038, 21.049], [3.411, 4.286, 22.157], [6.786, 0.246, 14.646], [5.918, 2.792, 18.943], [8.826, 7.129, 14.104], [0.881, 0.771, 16.539], [9.144, 8.198, 15.115], [4.915, 4.208, 19.213], [9.465, 2.379, 14.608], [0.053, 8.769, 14.852], [8.295, 3.09, 13.922], [8.176, 9.424, 14.968], [5.844, 4.323, 16.779], [2.95, 8.712, 14.116], [0.975, 6.134, 18.962], [8.966, 5.675, 13.51], [8.376, 3.042, 12.357]]}, "run_times": ["melt and quench of 2 cells with the learned potential PET-MAD, 64 runs (155 atoms): 3,953 to 5,178 s each on 4 vCPUs (AMD EPYC).", "r²SCAN relaxation, 128 runs (155 atoms): 99 to 904 s each on 16 vCPUs (AMD EPYC, Intel Xeon).", "HSE06 single point, 3 runs (155 atoms): 358 to 512 s each on 16 vCPUs (AMD EPYC)."]}